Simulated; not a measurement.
{"formula": "Fe5Si3", "space_group": "Im-3m", "property": "Bader charges", "method": {"name": "r²SCAN, with Bader's analysis of the density", "program": "our DFT code", "known_error": "In our tests on over 100 crystals, our DFT code's and VASP's mean charges of an element differed by 0.01 e in the median, and by about 0.3 e at most, in perchlorates, where our DFT code's match a calculation with all the electrons."}, "notes": ["Sites are numbered by element in the order of the structure's list, and are given only where an element's atoms differ by 0.05 e or more.", "A Bader charge is not an oxidation state: in a salt it's usually smaller, and in an alloy it also counts how the atoms share the space.", "Our own script averages the atoms' charges, and gives any maximum of the density on a bond between two like atoms of a non-metal or metalloid to those atoms.", "Electrons between the atoms, as in an electride, count as an atom's unless the density has a maximum there.", "The remaining notes are on the crystal's structure and ground state.", "r²SCAN puts the magnetic metals Cr, Fe and Co too low in energy beside many of their compounds, so one that has been made can seem unstable, most of all where that element is among its competing phases.", "r²SCAN can give a metal moments that are too large, or that the real one lacks, and can choose the wrong order."], "caution": "The crystal's structure or ground state is in some doubt; see the notes after the results.", "structure": {"cell": {"a": 5.493}, "sites": [["Fe", "2a", 0, 0, 0], ["Fe", "8c", 0.25, 0.25, 0.25], ["Si", "6b", 0, 0.5, 0.5]], "relaxed_in": "r²SCAN", "starting_structure": "a calculated one from the Alexandria database"}, "values": {"mean_charges_e": {"Fe": -0.22, "Si": 0.36}, "charges_of_unlike_sites_e": {"Fe1": 0.43, "Fe2": -0.38}, "mean_basin_volumes_Å3": {"Fe": 10.4, "Si": 10.3}}, "ground_state": {"method": "r²SCAN", "program": "our DFT code", "energy_above_hull_meV_per_atom": 44, "magnetic_order": "ferromagnetic"}, "notes_on_the_results": {"notes": ["The remaining notes are on the crystal's structure and ground state.", "Another structure of this formula, a measured one (COD 9009219) in space group P6_3/mcm, lies 37 meV per atom below the crystal."]}, "run_times": {"this_property": ["Our DFT code, r²SCAN single point with Bader charges (8 atoms, 12×12×12 k-mesh, spin-polarised): 46 s on 4 vCPUs (AMD EPYC)."]}}